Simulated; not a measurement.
{"property": "XPS core-level shifts at a defect", "host": "rutile SnO₂", "formula": "SnO2", "space_group": "P4_2/mnm", "defect": "Pt on a site of Sn", "symbol": "Pt_Sn(0)", "charge": 0, "series": ["Core-level shifts of the host's atoms around a guest on a site of Sn in rutile SnO₂"], "method": "Every value is calculated by DFT, and not measured, in the plane-wave PAW program VASP 6.6.1. The cell has 120 sites, on a lattice from r²SCAN in our DFT code, with one mean-value k-point, a cutoff of 410 eV and the PAW files O, Pt and Sn_d. The start is the lowest state of this charge in an earlier search of many sites, shapes and spins, in r²SCAN and HSE06. Its relaxation is in the meta-GGA r²SCAN, as a closed shell. That state's bonds, charges and core levels are used to choose at most three atoms, within 5.5 Å of the defect. On that structure, r²SCAN, the screened hybrid HSE06 and the GGA PBEsol give each one's binding energy as the difference of two total energies (ΔSCF), without and with a whole core hole. Its electron leaves the cell, the valence electrons relax, and the atoms and the other core electrons are held. The hole has no spin, and there is no spin–orbit coupling. Such an energy holds a constant of the PAW file, so only its shift is given, from a reference in the same supercell. Our own code aligns each cell with the perfect one by its far atoms' core levels, and takes out the potential of a charged defect's images, as Kumagai and Oba's point charges (Phys. Rev. B 89, 195205) in the crystal's calculated static permittivity. Bader charges are from critic2, with the smooth valence density summed in the whole density's basins, so they can differ from all-electron ones. The warm-ups start from neutral atoms' density, which in a charged cell draws a harmless warning from VASP's mixer (BRMIX).", "definitions": "A positive shift is to a higher binding energy. It's that between two peaks of one sample, with one Fermi level, in the limit of few defects. A defect that moves the Fermi level also moves all the peaks together, which isn't counted. A charged defect's own potential is counted, with no screening by free carriers or by a nearby defect of the other sign. The initial-state part is from the Kohn–Sham core level in the ground state, and the screening part is the rest, which is negative where the electrons screen the hole better than at the reference. The final state is the one that an SCF with a closed shell reached, and there are no satellites, widths or intensities. Few atoms lie beside a dilute defect, so a shift doesn't show that its peak could be seen. A small v is a vacancy.", "lab_check": "This method missed its lab check, whose mark was a mean miss of 25%. On 36 shifts of a host's atom with one or two known bonds changed, r²SCAN's mean miss was 0.63 eV, or 56% of the measured shifts' mean size (59% in HSE06 and 52% in PBEsol). Of the 34 that were measured at 0.3 eV or more, it gave 33 the right sign and 1 almost no shift, but it gave the smaller shift of Si–H in silicon the wrong sign. All are lines of O, C, Si, Ge or As, so no metal's line was checked, and none was measured at a lone defect in a bulk crystal. They are of the same bond at a surface, at an interface or in a film, where its strain, screening and charge differ. Our shift was too large in 13 of the 14 where our defect was charged (mostly O–H), and too small in 15 of the 22 where it was neutral. On 6 shifts between two forms of a guest, mostly in heavily doped or implanted samples, r²SCAN's mean miss was 2.55 eV (89%), with every sign right. Most of that miss is from two shifts in SiO₂ between forms of opposite charge, which it made about 2.5 times too large.", "known_error": "In our tests in r²SCAN, a cell about twice as large moved 35 shifts at 16 charged defects by a mean 0.02 eV (1.5% of their mean size) and at most 0.08, and 12 shifts at 6 neutral ones by a mean 0.04 eV (6%) and at most 0.15, at a deep defect in silicon. A cutoff of 600 eV with harder PAW files for the light elements moved 20 shifts by a mean 0.01 eV (0.7%). Like atoms' core levels in the perfect cells differ by up to 0.04 eV, and mostly by under 0.01, so a shift of under 0.1 eV means little. Searching 47 defects again, with three times the random moves, found a state that was over 0.1 eV lower at 5 of their 154 stable charges (3%), all in oxides.", "notes": ["Pt's own line isn't given, as this defect is the reference for Pt's other forms in this crystal."], "lines": [{"line": "O 1s", "atom": "O6", "which": "the O whose bonds the defect changes most, or one of several such, which is on or near a site of its own, 2.0 Å from the nearest part of the defect", "neighbours_in_r²SCAN": "1 Pt at 2.03 Å and 2 Sn at 2.07 Å", "Bader_charge_in_r²SCAN_e": -1.13, "against": "the line of O in the perfect crystal", "shift_eV": {"r²SCAN": 0.07, "HSE06": 0.1, "PBEsol": 0.14}, "agreement_between_methods": "The three methods don't settle the sign, as at least one is within 0.1 eV of zero. They span 0.07 eV, or 68% of their mean size.", "parts_in_r²SCAN_eV": {"initial_state": 0.33, "screening": -0.26}, "alignment_and_images_included_in_r²SCAN_eV": -0.06, "reference_sites_in_r²SCAN": [{"neighbours": "3 Sn at 2.06 to 2.07 Å", "Bader_charge_e": -1.29}]}, {"line": "Sn 3d", "atom": "Sn9", "which": "of the Sn at and around the defect, the one with the largest initial-state shift, which is on or near a site of its own, 3.2 Å from the nearest part of the defect", "neighbours_in_r²SCAN": "6 O at 2.05 to 2.07 Å", "Bader_charge_in_r²SCAN_e": 2.57, "against": "the line of Sn in the perfect crystal", "shift_eV": {"r²SCAN": -0.09, "HSE06": -0.08, "PBEsol": -0.1}, "agreement_between_methods": "The three methods agree that it's within 0.1 eV of zero. They span 0.02 eV.", "parts_in_r²SCAN_eV": {"initial_state": -0.05, "screening": -0.04}, "alignment_and_images_included_in_r²SCAN_eV": -0.06, "reference_sites_in_r²SCAN": [{"neighbours": "6 O at 2.06 to 2.07 Å", "Bader_charge_e": 2.58}]}], "structure_in_r²SCAN": {"shape": "One Pt lies on a 6-fold site of Sn, with 6 O at 2.02 to 2.03 Å.", "largest_force_eV_per_Å": 0.03, "nearest_and_most_shifted_atoms": {"columns": "atom, x, y and z (Å from the defect's middle), Bader charge (e), and initial-state shift (eV; O 1s and Sn 3d) from its own site in the perfect crystal, or for one of the defect's own atoms from its reference", "rows": ["Pt1 0.000 0.000 0.000 +1.61 –", "O2 -1.427 -1.427 0.000 -1.13 +0.30", "O3 1.427 1.427 0.000 -1.13 +0.30", "O4 -0.904 0.904 -1.572 -1.13 +0.33", "O5 0.904 -0.905 -1.572 -1.13 +0.33", "O6 0.904 -0.904 1.572 -1.13 +0.33", "O7 -0.904 0.905 1.572 -1.13 +0.33", "Sn8 0.000 0.000 -3.195 +2.57 -0.04", "Sn9 0.000 0.000 3.196 +2.57 -0.05", "O10 3.312 -1.460 0.000 -1.28 +0.00", "O11 -1.460 3.313 0.000 -1.28 +0.01", "O12 1.460 -3.313 0.000 -1.28 +0.01", "O13 -3.313 1.460 0.000 -1.28 +0.00", "Sn14 2.361 2.358 1.602 +2.57 +0.00", "Sn15 -2.361 -2.357 1.602 +2.57 +0.00", "Sn16 -2.361 -2.357 -1.602 +2.57 +0.00"]}, "primitive_cell_Å": ["0.0000 0.0000 3.2007", "4.7596 0.0000 0.0000", "0.0000 4.7596 0.0000"], "supercell_matrix": [[-2, 2, -1], [2, -1, -2], [-2, -2, 1]], "nearest_image_Å": 12.4}, "run_times": ["r²SCAN relaxation in VASP, with core levels and a triplet's single point (120 atoms): 661 s on 16 vCPUs (AMD EPYC).", "r²SCAN relaxation of the perfect cell in VASP, with core levels (120 atoms): 275 s on 16 vCPUs (AMD EPYC).", "r²SCAN single point in VASP, and its Bader charges in critic2, 2 runs (120 atoms): 169 to 175 s each on 16 vCPUs (AMD EPYC).", "r²SCAN single points without a core hole and with each, in VASP, from a semilocal warm-up, 3 runs (120 atoms): 376 to 789 s each on 16 vCPUs (AMD EPYC).", "HSE06 single point without a core hole, in VASP, from a semilocal warm-up, 2 runs (120 atoms): 693 to 740 s each on 16 vCPUs (AMD EPYC).", "HSE06 single point with a core hole, in VASP, from a semilocal warm-up, 4 runs (120 atoms): 803 to 1,626 s each on 16 vCPUs (AMD EPYC).", "PBEsol single points without a core hole and with each, in VASP, from a semilocal warm-up, 3 runs (120 atoms): 220 to 293 s each on 16 vCPUs (AMD EPYC).", "PBEsol single point without a core hole, in VASP, from a semilocal warm-up (120 atoms): 95 s on 16 vCPUs (Intel Xeon)."]}